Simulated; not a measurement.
{"formula": "Ac2ONI", "space_group": "I-4m2", "property": "band gap", "method": {"name": "HSE06, without phonons or spin–orbit coupling, but for the values that name the coupling", "program": "dft", "known_error": "In our tests on 150 semiconductors to which it gave 1 to 4 eV, HSE06 missed the measured gap by 0.3 eV on average, and was up to about 1 eV too narrow in ionic ones."}, "notes": ["The change that spin–orbit coupling makes to the gap is from HSE06 made self-consistent with it.", "Coordinates of k are in the reciprocal axes of the conventional cell."], "values": {"band_gap_eV": 2.03, "gap_type": "indirect", "valence_top_at": "zone-boundary point k = (0.5, 0.5, 0)", "conduction_bottom_at": "zone-boundary point k = (0, 0, 1)", "least_direct_gap_eV": 2.5, "least_direct_gap_at": "zone-boundary point k = (0.5, 0.5, 0)", "band_gap_with_spin_orbit_eV": 2.01, "least_direct_gap_with_spin_orbit_eV": 2.38}, "structure": {"cell": {"a": 4.32, "c": 14.121}, "sites": [["Ac", "4e", 0, 0, 0.3325], ["O", "2c", 0, 0.5, 0.25], ["N", "2d", 0, 0.5, 0.75], ["I", "2a", 0, 0, 0]], "relaxed_in": "r²SCAN+rVV10", "starting_structure": "a calculated one from the Alexandria database"}, "ground_state": {"method": "r²SCAN+rVV10", "program": "dft", "energy_above_hull_meV_per_atom": 0, "band_gap_eV": 1.57, "band_gap_with_spin_orbit_eV": 1.56, "magnetic_order": "none"}, "run_times": {"this_property": ["HSE06 single point with band energies, 2 runs (5 atoms, bands at 1 k-point): 11 s (64 k-points) and 15 s (32 k-points) on 16 vCPUs (Intel Xeon).", "HSE06+SOC single point with band energies (5 atoms, 32 k-points, bands at 1 k-point): 2.1 min on 32 vCPUs (Intel Xeon).", "Together these used 73 vCPU-minutes."]}}